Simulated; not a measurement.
{"formula": "BaCuSb2", "space_group": "Cmcm", "property": "optical response and colour of a metal", "method": {"name": "r²SCAN+rVV10", "program": "dft", "known_error": "In our tests on 21 metals, its reflectance near 633 nm missed the measured one by 4 percentage points in the median, but by 19 to 28 in copper, TiN and AuAl₂, and in an earlier test by 38 in VN."}, "notes": ["The spectrum is that of independent particles, without local fields or spin–orbit coupling. The free electrons' damping isn't calculated, but taken as 0.1 eV. The transitions between bands are smeared by 0.1 eV, and their lifetimes, which would smooth peaks and dips, are left out.", "A reflectance is a flat surface's at normal incidence, and the colour is that of its mirror reflection in daylight. They and ε are means over polarisations. The film is free-standing and has that mean ε, and the sunlight is AM1.5G. The sphere is far smaller than the wavelength, and a value for a range is a mean over photon energy. The dip is the lowest clear local minimum from 390 to 750 nm, and its place is only rough.", "r²SCAN+rVV10 puts the filled d bands of Cu too high, so any transitions from them begin too low, in a true metal by some tenths of an eV.", "The lowest plasmon is taken as the first energy at which ε₁ rises through zero with an ε₂ under 2, or under 5 if that zero is sharp. The strongest peak of energy loss can lie far higher. Over 8 eV ε₁ often grazes zero, so the plasmon can be many eV wide, and another zero could have counted. Its energy hasn't been tested against measurement."], "structure": {"cell": {"a": 4.853, "b": 18.17, "c": 4.981}, "sites": [["Ba", "4c", 0, 0.1056, 0.25], ["Cu", "4c", 0, 0.3144, 0.25], ["Sb", "4c", 0, 0.459, 0.25], ["Sb", "4c", 0, 0.7493, 0.25]], "relaxed_in": "r²SCAN+rVV10", "starting_structure": "a calculated one from the Alexandria database"}, "values": {"unscreened_plasma_energy_of_free_electrons_eV": 4.8, "least_unscreened_plasma_energy_over_polarisations_eV": 1.26, "polarisation_of_plasmon_and_onset": "along c", "lowest_plasmon_eV": 11.59, "interband_onset_eV": null, "reflectance_percent": {"450 nm": 43, "550 nm": 41, "633 nm": 44, "650 nm": 45}, "permittivity_at_633_nm": {"ε1": 3.0, "ε2": 11}, "dip_in_reflectance": {"wavelength_nm": 520, "reflectance_percent": 40}, "interband_ε2": {"0.5 eV": 25, "0.75 eV": 10, "1 eV": 9.9, "1.25 eV": 10, "1.5 eV": 12, "2 eV": 11, "3 eV": 12, "5 eV": 7.5}, "colour_CIELAB": {"L*": 70, "a*": 4, "b*": -1, "C*": 4}, "sunlight_absorbed_by_an_opaque_piece_percent": 47, "daylight_through_a_10_nm_film_percent": 38, "width_of_hyperbolic_range_eV": 0.77, "absorption_of_a_small_sphere_in_water_um2_per_um3": {"400 to 700 nm": 17, "700 to 1350 nm": 7.7}, "mean_interband_ε2_from_800_to_2500_nm": 12}, "ground_state": {"method": "r²SCAN+rVV10", "program": "dft", "energy_above_hull_meV_per_atom": 12, "magnetic_order": "none"}, "notes_on_the_results": {"notes": ["The free electrons' plasma energy is 4.80 eV (5.0 along a, 1.3 along b and 6.5 along c). The plasmon is given for light polarised along c, where the crystal conducts best. With the transitions between bands, the lowest plasmon lies at 11.59 eV, where that polarisation's ε₁ rises through zero and ε₂, with the free electrons' part, is 0.67.", "Up to 8 eV, the mean ε₂ of the transitions between bands has a local peak of 13 at 2.8 eV. For light polarised along c, the ε₂ of the transitions between bands is already over 1 at 0.3 eV, the lowest energy that is looked at, so no onset is given. A clear window, in which it stays under 1 just above the plasmon, is looked for only where the plasmon lies under 5 eV.", "At 633 nm, by axis, ε is 0.26 + 5.5i along a, 14 + 14i along b and −5.7 + 13i along c. Depending on the polarisation, it reflects 32% along a, 43% along b and 57% along c, a contrast of 26 points by the unrounded values.", "The absorption of a small sphere of it in water has no strong, clear peak between 0.5 and 5 eV, but rises to 63 μm² per μm³ by 5 eV. The sphere's plasmon needs ε₁ near −3.5 and a small ε₂.", "From 0.61 eV to 1.38 eV the crystal is hyperbolic: ε₁ is negative for one polarisation and positive for another, and in both larger in size than ε₂. The loss matters least at 0.90 eV, where ε is −27 + 15i along a, 15 + 6.0i along b and −43 + 18i along c. Its lower end is set by the positive ε₁, and just beyond it ε is 9.2 + 9.6i along b. Its upper end is set by the negative ε₁, and just beyond it ε is −7.6 + 7.8i along a."]}, "run_times": {"this_property": ["r²SCAN+rVV10 single point with independent-particle optics (8 atoms, 280 k-points, 71 empty bands): 51 min on 4 vCPUs (AMD EPYC)."]}}